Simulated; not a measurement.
{"formula": "BiNiO3", "space_group": "R3", "property": "surface energy and band edges", "of": {"face": "(0 0 0 1)", "terminations": ["Ni, with 3 O at 1.00 Å and Bi at 1.71 Å beneath it as cut", "Bi, with 3 O at 0.83 Å beneath it as cut"]}, "method": {"name": "r²SCAN+U (U = 2.4 eV on Ni) on a slab, with HSE06 for the band edges that are marked so", "program": "dft"}, "notes": ["The cut breaks 11.7 Bi–O (2.16 Å) and 11.7 Ni–O (2.15 Å) bonds per nm², for the two new faces together.", "The slab's two sides differ, so its energy and stress are their means, and any pair of numbers is in the order of the terminations.", "With a U, the d or f electrons at a face may have several states, and no other was sought.", "The slab is bare and stoichiometric. A learned potential (PET-OMat) chose its cut and starting positions, from which r²SCAN+U relaxed it, with its middle held.", "The values leave out spin–orbit coupling.", "The remaining notes are on the crystal's structure and ground state.", "In our tests on oxides of divalent Mn or Ni, the gap in r²SCAN with a U was mostly too narrow, by up to 1.8 eV.", "r²SCAN+U can choose the wrong magnetic order, or give one to a crystal that really has none."], "caution": "Some of these results are doubtful; see the notes after them.", "structure": {"cell": {"a": 5.439, "c": 14.417}, "sites": [["Bi", "3a", 0, 0, 0], ["Bi", "3a", 0, 0, 0.4866], ["Ni", "3a", 0, 0, 0.205], ["Ni", "3a", 0, 0, 0.7015], ["O", "9b", 0.0343, 0.6861, 0.2758], ["O", "9b", 0.0787, 0.356, 0.7708]], "relaxed_in": "r²SCAN+U (U = 2.4 eV on Ni)", "starting_structure": "a calculated one from the Alexandria database", "slab": {"atoms": 50, "thickness_A": 24.0, "surface_cell": {"a": 5.44, "b": 5.44, "gamma": 120.0}}}, "values": {"mean_surface_energy_J_per_m2": null, "ionisation_energy_eV": null, "electron_affinity_eV": null}, "ground_state": {"method": "r²SCAN+U", "program": "dft", "energy_above_hull_meV_per_atom": 37, "magnetic_order": "ferrimagnetic"}, "notes_on_the_results": {"notes": ["The slab, or the cell that it's set against, may not have kept the crystal's state of spins and orbitals, since the slab has under a quarter of that cell's gap. So its figures are unreliable, and none is given as a value.", "The remaining notes are on the crystal's structure and ground state.", "Its opposed Ni moments are equal, as in an antiferromagnet, and it counts as ferrimagnetic only because no symmetry relates their sites."], "on_the_method": {"known_error": "None applies, since it gives no value."}}, "run_times": {"this_property": ["The learned potential PET-OMat, first guess at the structure, which DFT may not use (10 atoms): 10 s on 4 vCPUs (AMD EPYC).", "The learned potential PET-OMat, screening and relaxations of candidate slabs, 3 runs (at most 96 atoms): from 84 s (1 face) to 4.3 min (14 faces) on 16 vCPUs (AMD EPYC), summing to 7.5 min.", "r²SCAN+U single point, 21 runs (spin-polarised): from 15 s (30 atoms, 16 k-points, cell with vacuum) to 18 min (100 atoms, 60 k-points, cell with vacuum) on 16 vCPUs (AMD EPYC), summing to 69 min.", "r²SCAN+U single point, 3 runs (10 atoms, spin-polarised): from 55 s (240 k-points) to 59 s (270 k-points) on 4 vCPUs (AMD EPYC), summing to 2.9 min.", "r²SCAN+U single point (100 atoms, 60 k-points, spin-polarised, cell with vacuum): 14 min on 32 vCPUs (AMD EPYC).", "r²SCAN+U relaxation in a fixed cell, 9 runs (spin-polarised, cell with vacuum): from 39 s (30 atoms, 49 k-points, 4 steps) to 15 min (100 atoms, 28 k-points, 8 steps) on 16 vCPUs (AMD EPYC), summing to 37 min.", "r²SCAN+U single point with band energies, 3 runs (spin-polarised, cell with vacuum): from 2.2 min (50 atoms, 100 k-points, bands at 14 k-points) to 21 min (100 atoms, 60 k-points, bands at 22 k-points) on 16 vCPUs (AMD EPYC), summing to 30 min.", "r²SCAN+U single point with band energies, 2 runs (10 atoms, bands at 1 k-point, spin-polarised): 11 s (4×4×4 k-mesh) and 23 s (196 k-points) on 4 vCPUs (AMD EPYC).", "HSE06 single point with band energies (10 atoms, 4×4×4 k-mesh, bands at 2 k-points, spin-polarised): 39 s on 16 vCPUs (AMD EPYC).", "HSE06 single point, 3 runs (spin-polarised, cell with vacuum): from 3.8 min (30 atoms, 16 k-points) to 13 min (60 atoms, 8 k-points) on 16 vCPUs (AMD EPYC), summing to 21 min.", "Together these used 52 vCPU-hours.", "These runs were for 5 cuts of its faces together."]}}